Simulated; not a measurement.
{"formula": "Cs2Hg6S7", "space_group": "P4_2nm", "property": "relaxed structure and ground state", "method": {"name": "r²SCAN-L", "program": "VASP 6.6.1", "in_general": "The crystal is relaxed with density functional theory in VASP, a plane-wave PAW code, using r²SCAN-L, a meta-GGA functional that takes the density's Laplacian in place of the orbitals' kinetic energy, with spin. DFT starts from a learned potential's guess (PET-MAD or PET-OMat) where that lies near the starting structure, and from the starting structure too where the guess goes far. A few collinear magnetic orders are tried wherever a moment survives, and the relaxation keeps the starting symmetry unless such an order lowers it. All this is at 0 K, for perfectly ordered crystals, without zero-point energy, spin–orbit coupling, a Hubbard U or long-range dispersion forces. VASP gives the energies, forces and stresses, and our own optimiser moves the atoms and the cell, with the stress corrected for the finite cutoff. With moments it converges badly in VASP at these settings. In our tests on 16 small magnets a tenth of its runs failed, and only four crystals had a result after four or more hours on 16 CPUs. Four elements that it doesn't take here converged in it to energies that seem too low by over 0.1 eV per atom, and a compound could do the same.", "caveats": ["In our tests this functional took one or more elements, which it isn't run on, to energies that seem too low by over 0.1 eV per atom. A compound could do the same."]}, "structure": {"cell": {"a": 14.2, "c": 4.224}, "sites": [["Cs", "4c", 0.1703, 0.1703, 0], ["Hg", "4c", 0.4021, 0.4021, 0.1073], ["Hg", "8d", 0.0731, 0.6526, 0.0061], ["S", "2a", 0, 0, 0.2833], ["S", "4c", 0.3167, 0.3167, 0.4979], ["S", "8d", 0.023, 0.3066, 0.5053]], "relaxed_in": "r²SCAN-L", "starting_structure": "a measured one from the Crystallography Open Database", "before_relaxation": {"space_group": "P4_2nm", "cell": {"a": 14.063, "c": 4.189}, "sites": [["Cs", "4c", 0.1689, 0.1689, 0], ["Hg", "4c", 0.4008, 0.4008, 0.1013], ["Hg", "8d", 0.0741, 0.6525, 0.0085], ["S", "2a", 0, 0, 0.2851], ["S", "4c", 0.3172, 0.3172, 0.5038], ["S", "8d", 0.0207, 0.308, 0.5071]]}}, "values": {"volume_Å3_per_atom": 28.39, "density_g_per_cm3": 6.6, "formation_energy_eV_per_atom": -0.493, "band_gap_eV": 0.82, "least_direct_gap_eV": 0.82, "magnetic_order": "none"}, "measured": ["Measured at 215 K: a = 14.063 Å and c = 4.189 Å (Bugaris and Ibers, Acta Crystallographica E, 2008; COD 2219453). The relaxed volume is 2.8% larger. In the measured cell, the relaxed fractional coordinates put every atom within 0.04 Å of its measured place."], "notes_on_the_results": {"notes": ["Relaxed Cs₂Hg₆S₇: space group P4_2nm, 30 atoms in the primitive cell, 28.39 Å³ per atom, 6.60 g/cm³", "Neighbours: Cs has 7 S at 3.53 to 3.63 Å. Hg1 has 3 S (1 at 2.38, 1 at 2.40 and 1 at 3.09 Å, the nearest two 171° apart) [HgS₃, flat, with angles of 89, 100 and 171°; 3 more S at 3.45 to 3.47 Å]. Hg2 has 4 S (1 at 2.51, 2 at 2.58 and 1 at 2.81 Å) [HgS₄, with angles of 96 to 122°]. S1 has 2 Hg at 2.40 Å (110° apart) and 2 Cs at 3.62 Å. S2 has 4 Hg (1 at 2.38, 2 at 2.81 and 1 at 3.09 Å) and 2 Cs at 3.62 and 3.63 Å. S3 has 3 Hg (1 at 2.51 and 2 at 2.58 Å) and 2 Cs at 3.53 and 3.56 Å. The shortest Hg–Hg distance is 3.93 Å.", "Formation energy: −0.493 eV per atom, from bcc Cs (space group Im-3m), fcc Hg (space group Fm-3m, not its usual form) and orthorhombic S₈ (space group Fddd).", "Magnetism: no moments survive from a start with parallel spins.", "Band gap (r²SCAN-L): 0.82 eV, direct, at Γ."]}, "run_times": {"this_calculation": ["VASP, r²SCAN-L single point, 2 runs (30 atoms): 17 min (6 k-points, spin-polarised, light settings) and 23 min (32 k-points) on 16 vCPUs (AMD EPYC).", "The learned potential PET-OMat, finite-difference Hessian to precondition DFT's relaxation (30 atoms): 12 s on 4 vCPUs (AMD EPYC).", "VASP, r²SCAN-L relaxation (30 atoms, 12 k-points, 3 steps): 30 min on 16 vCPUs (AMD EPYC).", "VASP, r²SCAN-L single point with band energies (30 atoms, 32 k-points, bands at 58 k-points): 53 min on 16 vCPUs (AMD EPYC).", "Together these used 33 vCPU-hours."]}}